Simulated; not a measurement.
{"formula": "RbPuH2Cl8", "space_group": "P-1", "property": "magnetic ordering temperature, exchange couplings and magnons", "method": {"name": "r²SCAN+rVV10 fit to collinear orders' energies, with a classical Monte Carlo", "program": "The DFT code and UppASD 6.0.2", "known_error": "Our tests had too few crystals with such spins to give its error."}, "notes": ["These values belong to the calculated collinear order, which may well not be the real one, and another order would have others.", "The couplings are from the energies of collinear orders, with the relaxed crystal held. 14 runs were made, in cells of up to 24 atoms. The k-meshes have 16 to 18 points.", "The Curie–Weiss temperature is much rougher than an ordering temperature, and can have the wrong sign where couplings compete.", "With the same couplings, quantum spins S would have mean-field and Curie–Weiss temperatures (S + 1)/S times as large as these classical ones.", "The remaining notes are on the crystal's structure and ground state.", "A partly filled 5f shell has several states in r²SCAN, and a calculation can end in one that is up to 0.1 eV per atom above the lowest, with another gap and another ranking of the magnetic orders.", "r²SCAN puts the filled 5f levels of plutonium too high and the empty ones too low, so the real gap may be much wider than r²SCAN's, as it was by 1.5 to 2 eV in our tests of three dioxides.", "r²SCAN+rVV10 can choose the wrong magnetic order, or give one to a crystal that really has none."], "caution": "Some of these results are doubtful; see the notes after them.", "values": {"curie_temperature_K": null}, "structure": {"cell": {"a": 6.322, "b": 6.216, "c": 9.107, "alpha": 79.25, "beta": 74.7, "gamma": 77.95}, "sites": [["Rb", "1a", 0, 0, 0], ["Pu", "1b", 0, 0, 0.5], ["H", "2i", 0.3014, 0.5297, 0.7308], ["Cl", "2i", 0.2545, 0.0866, 0.6425], ["Cl", "2i", 0.2438, 0.6314, 0.4713], ["Cl", "2i", 0.2255, 0.1632, 0.2466], ["Cl", "2i", 0.2978, 0.4818, 0.8763]], "relaxed_in": "r²SCAN+rVV10", "starting_structure": "a calculated one from the Alexandria database"}, "ground_state": {"method": "r²SCAN+rVV10", "program": "dft", "energy_above_hull_meV_per_atom": 45, "magnetic_order": "ferromagnetic", "kind_of_order_is_decided_in_this_method": false}, "notes_on_the_results": {"notes": ["Because of the f moments of Pu, none of the figures below is given as a value.", "They are fitted to E = −Σ J e·e over pairs of unit vectors, so a positive J favours parallel spins. There are 4 couplings, out to 9.1 Å, which take in those of longer bonds. Of the couplings, 1 is too small to tell from none, and taken as none. The fit misses the energies by 0.01 meV per spin, where those energies span 0.28 meV per spin. The spins are Pu 3.0 μB, by the orders' net moments. Spin–orbit coupling is left out, and the functional describes the f moments of Pu badly, so what follows may be far from the truth. One of the orders lies 0.22 meV per spin below the calculated order.", "The chief couplings in meV, each with the first atom's number of such neighbours: Pu–Pu +0.01 (2 at 6.22 Å), −0.12 (2 at 6.32 Å), +0.02 (2 at 7.89 Å).", "All of one atom's couplings add up to: Pu −0.18 meV.", "Cooled in UppASD, the model ends in a spiral or canted state, 0.22 meV per spin below this order. In that state the Pu–Pu pairs at 6.22 Å that are parallel in this order have a mean cosine of −1.00, and the Pu–Pu pairs at 6.32 Å that are parallel in this order have a mean cosine of −1.00.", "In a classical Monte Carlo (UppASD) the cooled state orders at 0.24 K, against 0.99 K in mean field. That state isn't the collinear order that was calculated. In one direction its order has next to no stiffness, since its layers or chains are hardly coupled or since couplings cancel, and a lone layer or chain of such spins never quite orders. So the Monte Carlo's figure is only an estimate: the temperature at which the order spreads across the finite sample that was simulated, or across one of its layers. Whether and where the real crystal orders would depend on its anisotropy and on quantum fluctuations, which are left out. The Curie–Weiss temperature is −0.68 K for these classical spins.", "The remaining notes are on the crystal's structure and ground state.", "The crystal's relaxation moved far from the starting structure.", "The ground state's moments on plutonium are the spins alone, without the orbital moments that spin–orbit coupling brings. The real moments on plutonium, and their order, may be quite different, or they may vanish.", "The magnetic order is undecided, since the lowest states are too close to rank with confidence.", "The gap depends on the order: in r²SCAN+rVV10 and on the same k-points, another state, with opposed spins and no net moment, has a gap that is 0.10 eV wider."]}, "run_times": {"this_property": ["r²SCAN+rVV10 single point, 14 runs (24 atoms, spin-polarised): from 3.2 min (16 k-points) to 7.5 min (18 k-points) on 16 vCPUs, summing to 68 min.", "UppASD, classical Heisenberg Monte Carlo temperature scan with the model's ground state (1 spin and 3 couplings per cell, supercells of some thousands of spins): 91 s on 16 vCPUs (AMD EPYC).", "Together these used 18 vCPU-hours."]}}